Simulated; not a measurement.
{"series": "surface segregation, as the crystal changes (dopant: Be; its sublattice: cation sites; face: (001)-2×2; cover: H)", "what_changes": "the crystal", "about": "These values are gathered from the members' own records, and the series may have further members that aren't given here. A pair of members is compared in the methods that have both. The methods disagree on it if two put it in opposite orders, each by more than any stated margin, and it's otherwise too close to tell if one is within that margin. Signs are counted likewise. A percentage is null where the mean size is within the margin. Agreement between methods doesn't show that they're right.", "quantities": [{"quantity": "the segregation energy from a deep layer to the lowest site in the outermost layer of the atoms that it replaces, with any cover left in place, in eV", "methods_and_checks": ["Plane-wave PAW DFT on slabs in the DFT code, with no zero-point terms. The structures were relaxed with r²SCAN+rVV10, and any other method is a single point on those. This sort of step missed our check against measurements. Against 6 measured segregation enthalpies on Si(001) and Ge(001), r²SCAN+rVV10 was off by 0.29 eV on average (53% of their mean size), and too low in 4. On the same structures the error was 0.30 eV (53%) in HSE06-D3(BJ), 0.26 eV (47%) in rev-vdW-DF2, 0.28 eV (51%) in RPBE. Of 9 differences over 0.3 eV between those cases, r²SCAN+rVV10 had the right sign in 8, and was off by 0.39 eV (72%) on average. The references are all one laboratory's, from growth that may not have reached equilibrium, and no compound was checked. RPBE has no dispersion term, so can put a state that dispersion binds, as it does a large adsorbed molecule, far too high. The methods' agreement is therefore also counted without it. "], "members": [{"member": "GaP", "note": "Its own record lists a doubt.", "r²SCAN+rVV10": 0.09, "HSE06-D3(BJ)": -0.17, "rev-vdW-DF2": 0.29, "RPBE": 0.28}, {"member": "InP", "note": "Its own record lists a doubt. The program warned of one of its states in HSE06-D3(BJ).", "r²SCAN+rVV10": 0.03, "HSE06-D3(BJ)": -0.2, "rev-vdW-DF2": 0.22, "RPBE": 0.15}], "agreement": {"margin": 0.03, "all methods but RPBE": {"on_each_member's_sign": {"agree": 0, "disagree": 2}, "on_each_pair's_order": {"agree": 0, "disagree": 0, "too_close_to_tell": 1}}, "all methods": {"on_each_member's_sign": {"agree": 0, "disagree": 2}, "on_each_pair's_order": {"agree": 0, "disagree": 0, "too_close_to_tell": 1}}, "HSE06-D3(BJ) against r²SCAN+rVV10": {"on_each_member's_sign": {"agree": 0, "disagree": 1, "too_close_to_tell": 1}, "on_each_pair's_order": {"agree": 0, "disagree": 0, "too_close_to_tell": 1}, "mean_difference": -0.245, "mean_absolute_difference_as_percent_of_the_mean_size": 408.3, "mean_absolute_difference_in_changes_between_members_as_percent_of_their_mean_size": 50.0}, "rev-vdW-DF2 against r²SCAN+rVV10": {"on_each_member's_sign": {"agree": 1, "disagree": 0, "too_close_to_tell": 1}, "on_each_pair's_order": {"agree": 1, "disagree": 0}, "mean_difference": 0.195, "mean_absolute_difference_as_percent_of_the_mean_size": 325.0, "mean_absolute_difference_in_changes_between_members_as_percent_of_their_mean_size": 16.7}, "RPBE against r²SCAN+rVV10": {"on_each_member's_sign": {"agree": 1, "disagree": 0, "too_close_to_tell": 1}, "on_each_pair's_order": {"agree": 1, "disagree": 0}, "mean_difference": 0.155, "mean_absolute_difference_as_percent_of_the_mean_size": 258.3, "mean_absolute_difference_in_changes_between_members_as_percent_of_their_mean_size": 116.7}}}, {"quantity": "the segregation energy from a deep layer to the lowest site in the second outermost layer of the atoms that it replaces, with any cover left in place, in eV", "methods_and_checks": ["Plane-wave PAW DFT on slabs in the DFT code, with no zero-point terms. The structures were relaxed with r²SCAN+rVV10, and any other method is a single point on those. This sort of step missed our check against measurements. Against 6 measured segregation enthalpies on Si(001) and Ge(001), r²SCAN+rVV10 was off by 0.29 eV on average (53% of their mean size), and too low in 4. On the same structures the error was 0.30 eV (53%) in HSE06-D3(BJ), 0.26 eV (47%) in rev-vdW-DF2, 0.28 eV (51%) in RPBE. Of 9 differences over 0.3 eV between those cases, r²SCAN+rVV10 had the right sign in 8, and was off by 0.39 eV (72%) on average. The references are all one laboratory's, from growth that may not have reached equilibrium, and no compound was checked. RPBE has no dispersion term, so can put a state that dispersion binds, as it does a large adsorbed molecule, far too high. The methods' agreement is therefore also counted without it. "], "members": [{"member": "GaP", "note": "Its own record lists a doubt.", "r²SCAN+rVV10": -0.11, "HSE06-D3(BJ)": -0.15, "rev-vdW-DF2": -0.14, "RPBE": -0.18}, {"member": "InP", "note": "Its own record lists a doubt. The program warned of one of its states in HSE06-D3(BJ).", "r²SCAN+rVV10": -0.38, "HSE06-D3(BJ)": -0.41, "rev-vdW-DF2": -0.38, "RPBE": -0.44}], "agreement": {"margin": 0.03, "all methods but RPBE": {"on_each_member's_sign": {"agree": 2, "disagree": 0}, "on_each_pair's_order": {"agree": 1, "disagree": 0}}, "all methods": {"on_each_member's_sign": {"agree": 2, "disagree": 0}, "on_each_pair's_order": {"agree": 1, "disagree": 0}}, "HSE06-D3(BJ) against r²SCAN+rVV10": {"on_each_member's_sign": {"agree": 2, "disagree": 0}, "on_each_pair's_order": {"agree": 1, "disagree": 0}, "mean_difference": -0.035, "mean_absolute_difference_as_percent_of_the_mean_size": 14.3, "mean_absolute_difference_in_changes_between_members_as_percent_of_their_mean_size": 3.7}, "rev-vdW-DF2 against r²SCAN+rVV10": {"on_each_member's_sign": {"agree": 2, "disagree": 0}, "on_each_pair's_order": {"agree": 1, "disagree": 0}, "mean_difference": -0.015, "mean_absolute_difference_as_percent_of_the_mean_size": 6.1, "mean_absolute_difference_in_changes_between_members_as_percent_of_their_mean_size": 11.1}, "RPBE against r²SCAN+rVV10": {"on_each_member's_sign": {"agree": 2, "disagree": 0}, "on_each_pair's_order": {"agree": 1, "disagree": 0}, "mean_difference": -0.065, "mean_absolute_difference_as_percent_of_the_mean_size": 26.5, "mean_absolute_difference_in_changes_between_members_as_percent_of_their_mean_size": 3.7}}}]}